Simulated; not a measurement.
{"material": "amorphous Ge₀.₉Zr₀.₁O₂ on monolayer MoS₂", "family": "amorphous insulators on monolayer channels", "design": {"channel": "MoS2", "host": "Ge", "guest": "Zr", "share": 0.1, "nitrogen": 0}, "what": "one periodic stack of amorphous Ge₀.₉Zr₀.₁O₂ and monolayer MoS₂, with two interfaces", "formula": "Mo12Zr4Ge37H8O86S24", "method": "A stack is periodic, with one perfect trigonal prismatic sheet of 12 formula units between the two faces of a film of the insulator. The film was melted and quenched alone by the learned potential PET-MAD, with every mass set to 25 u, and four hydrogens on each face, which extra anions balance (two H₂O in an oxide). Restraints kept it within 21 Å, the anions apart, and each hydrogen on an anion near its face. That potential, with D3's dispersion, laid the sheet on the film and set the stack's height. Then r²SCAN+rVV10 relaxed its atoms for up to about eight steps at Γ, and r²SCAN at one other k-point lined up the sheet and the film's middle by the potentials at their atoms. The insulator's edges are medians over 6 cells of the glass alone, which PET-MAD quenched and r²SCAN relaxed. They are from PBE0 with 1/ε∞ of exact exchange, in one snapshot of PET-MAD's zero-point and 300 K vibrations. The sheet is cut from the 2H crystal, as r²SCAN+rVV10 relaxes that. Its edges are the free sheet's in HSE06, each moved as spin–orbit coupling moves r²SCAN's. The code is our DFT code, but for the crystal, the spin–orbit shifts and the glass's ε∞, which are VASP's.", "check_against_measurements": {"summary": "This method failed its check, against 20 barriers for holes by photoemission on MoS₂ and WS₂ of one or more layers. A change of insulator was 1.31 eV off (root mean square), where 0.5 was allowed and predicting no change gives 1.28. The values were 1.0 eV off, and the worst, one each of TiO₂ and ZnO, 2.5 eV. Three changes of channel on silica were 0.95 eV off, against 0.57. Six conduction edges by internal photoemission were from 0.4 eV too low to 1.4 eV too high. These figures are from before hydrogen was tethered to the anions in the melt. The channel's gap, which the barrier for electrons subtracts, is unchecked, as are the density, the permittivity and the bonds.", "properties": {}}, "caveats": ["The barriers rest on the dipoles of the film's faces, which the potential and the assumed amount of hydrogen set, and the standard errors leave that out. The potential feels no long-range field, and nothing keeps a film unpolarised. So a stack's barriers are for the film's middle, between faces whose own can differ by 2 eV. An insulator that is grown on a sheet may meet it quite differently, and its screening of the sheet's gap isn't included.", "A stack has a gap if r²SCAN gives it over 0.3 eV at its one k-point. The others are averaged in, and the mean is unsound if they are the majority.", "By our own rule, a cell is partly crystallised if its cations' strongest Bragg peak is over half a perfect crystal's. Glassy ones have 0.15 to 0.4 of it, and some lie between.", "The hybrid's gaps of these glasses can miss those of real films by about 2 eV either way. Silica's is 9.9 eV against a measured 8.9 (Afanas'ev and Stesmans, 2000).", "The quick quench leaves defects in some films, such as molecules of water, or silicon with under four anions."], "this_stack": {"electron_barrier_ev": 0.822, "hole_barrier_ev": 3.611, "r2scan_gap_at_one_k_point_ev": 2.081}, "mean_of_all_stacks": {"electron_barrier_ev": 1.04, "hole_barrier_ev": 3.397, "percent_with_a_gap": 100.0}, "partly_crystallised": false, "strongest_bragg_peak_of_the_cations": 0.227, "closest_pair_across_without_hydrogen": {"atoms": "S–O", "angstrom": 2.93}, "hydrogens_on_no_anion": 0, "oxygens_with_two_or_more_hydrogens": 2, "quench_ps": 13.8, "structure_from_learned_potential": {"lattice_angstrom": [[11.0, 0.0, 0.0], [-5.5, 9.526, 0.0], [0.0, 0.0, 27.153]], "sites_fractional": [["Mo", 0.1897, 0.6699, 0.0586], ["S", 0.8555, 0.3366, 0.0003], ["S", 0.8557, 0.3366, 0.1146], ["Mo", 0.3554, 0.0022, 0.0581], ["S", 0.0239, 0.6706, 0.0012], ["S", 0.0214, 0.6691, 0.1154], ["Mo", 0.1913, 0.1691, 0.057], ["S", 0.8581, 0.8367, 0.0017], ["S", 0.8565, 0.8379, 0.1155], ["Mo", 0.356, 0.5026, 0.0585], ["S", 0.023, 0.1696, 1.0], ["S", 0.0258, 0.1702, 0.1134], ["Mo", 0.5217, 0.836, 0.0582], ["S", 0.1905, 0.504, 0.0009], ["S", 0.1884, 0.5019, 0.1155], ["Mo", 0.5214, 0.3358, 0.0581], ["S", 0.1893, 0.0005, 0.0005], ["S", 0.19, 0.0034, 0.1153], ["Mo", 0.689, 0.6701, 0.0584], ["S", 0.3574, 0.3382, 0.0005], ["S", 0.3555, 0.3355, 0.1154], ["Mo", 0.8561, 0.0031, 0.0577], ["S", 0.5216, 0.6692, 0.0015], ["S", 0.5222, 0.6703, 0.1157], ["Mo", 0.6883, 0.1693, 0.0576], ["S", 0.3557, 0.836, 0.001], ["S", 0.3563, 0.8371, 0.1158], ["Mo", 0.8556, 0.5032, 0.0578], ["S", 0.5212, 0.1694, 0.0006], ["S", 0.5222, 0.1696, 0.1152], ["Mo", 0.0238, 0.8366, 0.0585], ["S", 0.6877, 0.503, 0.0011], ["S", 0.6888, 0.5028, 0.1154], ["Mo", 0.023, 0.3365, 0.0574], ["S", 0.6883, 0.002, 0.0006], ["S", 0.6889, 0.0035, 0.115], ["Ge", 0.5077, 0.4911, 0.8129], ["O", 0.0893, 0.7257, 0.3205], ["O", 0.7291, 0.4806, 0.6368], ["O", 0.5703, 0.1881, 0.5953], ["O", 0.2035, 0.1744, 0.7036], ["Ge", 0.6956, 0.045, 0.5141], ["O", 0.1311, 0.9045, 0.4084], ["O", 0.9094, 0.8, 0.2715], ["Ge", 0.1638, 0.4928, 0.5559], ["O", 0.933, 0.0183, 0.6684], ["Ge", 0.8448, 0.5603, 0.6861], ["Ge", 0.8153, 0.324, 0.3988], ["Ge", 0.1831, 0.3876, 0.3027], ["O", 0.3128, 0.4609, 0.5463], ["Ge", 0.6848, 0.5971, 0.4257], ["Ge", 0.0272, 0.391, 0.8104], ["O", 0.8563, 0.6157, 0.8974], ["O", 0.4366, 0.1592, 0.2832], ["Ge", 0.2186, 0.6871, 0.7581], ["O", 0.5872, 0.5457, 0.4858], ["O", 0.5315, 0.7209, 0.5523], ["Ge", 0.483, 0.1194, 0.5382], ["O", 0.5143, 0.9828, 0.5197], ["Ge", 0.4724, 0.5975, 0.5057], ["O", 0.0105, 0.2513, 0.292], ["O", 0.5755, 0.6746, 0.818], ["O", 0.8186, 0.6731, 0.3691], ["O", 0.7332, 0.2102, 0.8562], ["O", 0.4857, 0.2334, 0.4922], ["O", 0.8499, 0.51, 0.5422], ["O", 0.74, 0.2194, 0.524], ["Ge", 0.2174, 0.5777, 0.4541], ["Ge", 0.2435, 0.0723, 0.3882], ["O", 0.6667, 0.2092, 0.4326], ["Zr", 0.9739, 0.6924, 0.8258], ["O", 0.8844, 0.2399, 0.7804], ["O", 0.9976, 0.352, 0.5479], ["O", 0.6828, 0.2561, 0.3407], ["O", 0.9008, 0.2301, 0.3867], ["Ge", 0.1069, 0.0896, 0.6502], ["Ge", 0.3291, 0.372, 0.6007], ["O", 0.2396, 0.7927, 0.6046], ["O", 0.8565, 0.6688, 0.4571], ["Ge", 0.7378, 0.8192, 0.7976], ["O", 0.6914, 0.0839, 0.2738], ["O", 0.7471, 0.9989, 0.4597], ["O", 0.4791, 0.3716, 0.5819], ["O", 0.2194, 0.5558, 0.2867], ["O", 0.8968, 0.4781, 0.3593], ["O", 0.1092, 0.8644, 0.8604], ["O", 0.1063, 0.9397, 0.6286], ["O", 0.1686, 0.6533, 0.4102], ["O", 0.7261, 0.8628, 0.7372], ["Ge", 0.768, 0.6815, 0.3071], ["O", 0.6347, 0.7229, 0.3066], ["O", 0.9375, 0.4786, 0.8304], ["O", 0.8682, 0.7286, 0.6944], ["O", 0.2269, 0.148, 0.8096], ["O", 0.2112, 0.3982, 0.3665], ["O", 0.6758, 0.7864, 0.64], ["O", 0.6246, 0.4322, 0.8264], ["Ge", 0.5294, 0.2471, 0.43], ["O", 0.8446, 0.7453, 0.8015], ["O", 0.6069, 0.9568, 0.8116], ["Ge", 0.2896, 0.1773, 0.2784], ["O", 0.4249, 0.4278, 0.7563], ["O", 0.6153, 0.4201, 0.4053], ["O", 0.3041, 0.0444, 0.5519], ["O", 0.711, 0.7435, 0.9079], ["Ge", 0.1752, 0.6586, 0.6476], ["O", 0.0603, 0.802, 0.53], ["O", 0.2851, 0.711, 0.6987], ["Zr", 0.5215, 0.0423, 0.314], ["O", 0.8995, 0.174, 0.2005], ["O", 0.6074, 0.6964, 0.4081], ["Ge", 0.8658, 0.0695, 0.4108], ["O", 0.7888, 0.4542, 0.7383], ["Zr", 0.7127, 0.3285, 0.7975], ["O", 0.7988, 0.7371, 0.5588], ["Ge", 0.7001, 0.812, 0.5771], ["O", 0.5496, 0.1498, 0.7724], ["O", 0.8364, 0.977, 0.8345], ["O", 0.3035, 0.3454, 0.276], ["O", 0.4205, 0.1048, 0.388], ["O", 0.1842, 0.0945, 0.3313], ["O", 0.1976, 0.5294, 0.6178], ["O", 0.4831, 0.2705, 0.6815], ["O", 0.0798, 0.3011, 0.8522], ["O", 0.3007, 0.2341, 0.4217], ["O", 0.3986, 0.651, 0.4607], ["O", 0.3739, 0.4292, 0.8573], ["Ge", 0.22, 0.2658, 0.8536], ["O", 0.3666, 0.4437, 0.6599], ["Ge", 0.7765, 0.0992, 0.8251], ["Ge", 0.4693, 0.9948, 0.8072], ["O", 0.7074, 0.5088, 0.2854], ["O", 0.1762, 0.5152, 0.778], ["Ge", 0.8808, 0.3852, 0.5134], ["O", 0.1748, 0.6155, 0.5135], ["O", 0.5489, 0.9079, 0.3603], ["O", 0.9184, 0.4347, 0.4515], ["O", 0.1374, 0.6976, 0.221], ["O", 0.3394, 0.8222, 0.7949], ["O", 0.9995, 0.5764, 0.6626], ["O", 0.1636, 0.397, 0.4615], ["Zr", 0.0252, 0.7032, 0.3895], ["O", 0.8589, 0.3776, 0.256], ["Ge", 0.2379, 0.0393, 0.8574], ["Ge", 0.5726, 0.3287, 0.6251], ["Ge", 0.8593, 0.2154, 0.2583], ["O", 0.1862, 0.0984, 0.2256], ["O", 0.0714, 0.7044, 0.7635], ["Ge", 0.8846, 0.6758, 0.5219], ["Ge", 0.6384, 0.8173, 0.3602], ["O", 0.8188, 0.9436, 0.3658], ["O", 0.3991, 0.0423, 0.858], ["Ge", 0.1734, 0.2882, 0.4167], ["Ge", 0.7793, 0.41, 0.3063], ["Ge", 0.1746, 0.8933, 0.5783], ["O", 0.7663, 0.9875, 0.5606], ["Ge", 0.8072, 0.8452, 0.6844], ["O", 0.1662, 0.2162, 0.602], ["O", 0.3638, 0.8667, 0.284], ["Ge", 0.3698, 0.3265, 0.7039], ["O", 0.037, 0.1164, 0.4278], ["Ge", 0.2084, 0.7099, 0.2803], ["O", 0.2159, 0.1504, 0.9014], ["H", 0.9899, 0.7906, 0.2809], ["H", 0.1523, 0.9989, 0.2248], ["H", 0.0536, 0.6071, 0.2174], ["H", 0.9749, 0.1542, 0.2055], ["H", 0.8021, 0.5171, 0.9051], ["H", 0.796, 0.6583, 0.904], ["H", 0.7709, 0.8418, 0.8999], ["H", 0.6337, 0.7096, 0.8845]]}, "structure_after_r2scan": {"lattice_angstrom": [[11.0, 0.0, 0.0], [-5.5, 9.526, 0.0], [0.0, 0.0, 27.153]], "sites_fractional": [["Mo", 0.1985, 0.6388, 0.0565], ["S", 0.8649, 0.3052, 0.9984], ["S", 0.8642, 0.3071, 0.1134], ["Mo", 0.3651, 0.972, 0.0564], ["S", 0.0329, 0.6398, 0.9987], ["S", 0.0304, 0.6376, 0.1135], ["Mo", 0.1988, 0.139, 0.0562], ["S", 0.8665, 0.8067, 0.9999], ["S", 0.8652, 0.8059, 0.1143], ["Mo", 0.3644, 0.4717, 0.0572], ["S", 0.0313, 0.1391, 0.999], ["S", 0.0331, 0.1392, 0.1133], ["Mo", 0.5314, 0.8055, 0.0565], ["S", 0.1986, 0.4719, 0.9992], ["S", 0.197, 0.4719, 0.1145], ["Mo", 0.531, 0.3052, 0.0566], ["S", 0.1987, 0.9722, 0.9988], ["S", 0.1987, 0.9723, 0.114], ["Mo", 0.6982, 0.6394, 0.0566], ["S", 0.3651, 0.3065, 0.9993], ["S", 0.3647, 0.3046, 0.1144], ["Mo", 0.8648, 0.9726, 0.0567], ["S", 0.5296, 0.6371, 0.9997], ["S", 0.5318, 0.6393, 0.1144], ["Mo", 0.6981, 0.1392, 0.0563], ["S", 0.365, 0.8053, 0.9989], ["S", 0.365, 0.8055, 0.1141], ["Mo", 0.8647, 0.4722, 0.0557], ["S", 0.5311, 0.1389, 0.9988], ["S", 0.5316, 0.1389, 0.1141], ["Mo", 0.0321, 0.8058, 0.0566], ["S", 0.6969, 0.472, 0.9989], ["S", 0.6986, 0.4722, 0.1138], ["Mo", 0.0311, 0.3057, 0.0565], ["S", 0.6982, 0.9724, 0.9989], ["S", 0.6979, 0.9726, 0.114], ["Ge", 0.4942, 0.5011, 0.8122], ["O", 0.0877, 0.7303, 0.3194], ["O", 0.7276, 0.4898, 0.6376], ["O", 0.5696, 0.1954, 0.5968], ["O", 0.1996, 0.1743, 0.7025], ["Ge", 0.6949, 0.0525, 0.5141], ["O", 0.133, 0.9109, 0.4083], ["O", 0.8981, 0.8107, 0.2723], ["Ge", 0.1666, 0.5042, 0.5569], ["O", 0.9276, 0.0235, 0.6662], ["Ge", 0.8429, 0.57, 0.6872], ["Ge", 0.8173, 0.331, 0.4], ["Ge", 0.1861, 0.3939, 0.3041], ["O", 0.3124, 0.468, 0.5469], ["Ge", 0.6879, 0.6036, 0.4265], ["Ge", 0.0162, 0.4007, 0.8118], ["O", 0.8387, 0.6326, 0.8968], ["O", 0.4447, 0.169, 0.2856], ["Ge", 0.2065, 0.6965, 0.7595], ["O", 0.5895, 0.5495, 0.4868], ["O", 0.5322, 0.7296, 0.5487], ["Ge", 0.4836, 0.1282, 0.5394], ["O", 0.514, 0.9918, 0.5198], ["Ge", 0.4721, 0.601, 0.5038], ["O", 0.0148, 0.2546, 0.2944], ["O", 0.5603, 0.6841, 0.8146], ["O", 0.8178, 0.677, 0.37], ["O", 0.7189, 0.2149, 0.8543], ["O", 0.4868, 0.2422, 0.4935], ["O", 0.8482, 0.5167, 0.5432], ["O", 0.7412, 0.2264, 0.5262], ["Ge", 0.2103, 0.5758, 0.4536], ["Ge", 0.2458, 0.0795, 0.389], ["O", 0.6691, 0.2185, 0.4347], ["Zr", 0.9621, 0.7003, 0.8272], ["O", 0.8774, 0.2516, 0.7795], ["O", 0.9996, 0.3639, 0.55], ["O", 0.6866, 0.2628, 0.3427], ["O", 0.9047, 0.2386, 0.3885], ["Ge", 0.1022, 0.0927, 0.6491], ["Ge", 0.3263, 0.3743, 0.5999], ["O", 0.2406, 0.8018, 0.6056], ["O", 0.8582, 0.6747, 0.4578], ["Ge", 0.7261, 0.8258, 0.7969], ["O", 0.6953, 0.0871, 0.2769], ["O", 0.7507, 0.0075, 0.4606], ["O", 0.4787, 0.3774, 0.5823], ["O", 0.2188, 0.5607, 0.2871], ["O", 0.8999, 0.4845, 0.3602], ["O", 0.1009, 0.8746, 0.859], ["O", 0.1013, 0.9424, 0.6281], ["O", 0.1666, 0.6575, 0.4104], ["O", 0.7228, 0.8734, 0.7361], ["Ge", 0.7644, 0.684, 0.3082], ["O", 0.6263, 0.7191, 0.3108], ["O", 0.9256, 0.4864, 0.8325], ["O", 0.8644, 0.7375, 0.6952], ["O", 0.2168, 0.159, 0.8096], ["O", 0.2152, 0.4072, 0.3681], ["O", 0.6702, 0.7881, 0.6389], ["O", 0.6137, 0.446, 0.8254], ["Ge", 0.5312, 0.2551, 0.4312], ["O", 0.8328, 0.7525, 0.802], ["O", 0.5942, 0.9684, 0.8057], ["Ge", 0.2971, 0.1862, 0.2795], ["O", 0.4087, 0.4315, 0.7562], ["O", 0.6152, 0.4268, 0.4056], ["O", 0.3047, 0.0528, 0.5532], ["O", 0.7062, 0.7737, 0.9077], ["Ge", 0.1729, 0.6676, 0.6487], ["O", 0.0619, 0.8066, 0.5299], ["O", 0.2778, 0.7195, 0.7009], ["Zr", 0.5255, 0.0489, 0.316], ["O", 0.9005, 0.1722, 0.2021], ["O", 0.6178, 0.7121, 0.413], ["Ge", 0.8669, 0.0753, 0.4108], ["O", 0.7831, 0.4636, 0.7389], ["Zr", 0.7008, 0.3407, 0.7985], ["O", 0.804, 0.7501, 0.559], ["Ge", 0.6979, 0.8179, 0.5761], ["O", 0.5365, 0.1655, 0.7721], ["O", 0.8195, 0.9843, 0.8334], ["O", 0.3075, 0.353, 0.2777], ["O", 0.4227, 0.1118, 0.39], ["O", 0.1894, 0.1032, 0.3319], ["O", 0.1986, 0.5408, 0.6188], ["O", 0.4825, 0.28, 0.6827], ["O", 0.0678, 0.3097, 0.8531], ["O", 0.3015, 0.2402, 0.4229], ["O", 0.3914, 0.6412, 0.4575], ["O", 0.3618, 0.4401, 0.8569], ["Ge", 0.2087, 0.2757, 0.8542], ["O", 0.3597, 0.4453, 0.6592], ["Ge", 0.7635, 0.1075, 0.8216], ["Ge", 0.458, 0.009, 0.8062], ["O", 0.7133, 0.5142, 0.2858], ["O", 0.1671, 0.5269, 0.7807], ["Ge", 0.8807, 0.3924, 0.5148], ["O", 0.1794, 0.6244, 0.5132], ["O", 0.5494, 0.9144, 0.3638], ["O", 0.9201, 0.4415, 0.4531], ["O", 0.1509, 0.7167, 0.2207], ["O", 0.3207, 0.8387, 0.7953], ["O", 0.9963, 0.5847, 0.6626], ["O", 0.1531, 0.3949, 0.4624], ["Zr", 0.0267, 0.7105, 0.3882], ["O", 0.8622, 0.378, 0.2574], ["Ge", 0.2285, 0.05, 0.8575], ["Ge", 0.5721, 0.3366, 0.6263], ["Ge", 0.8638, 0.216, 0.2598], ["O", 0.199, 0.1065, 0.2262], ["O", 0.0548, 0.7065, 0.7637], ["Ge", 0.8849, 0.6825, 0.5225], ["Ge", 0.6377, 0.8228, 0.3626], ["O", 0.8181, 0.9513, 0.365], ["O", 0.3914, 0.0566, 0.8579], ["Ge", 0.1726, 0.2924, 0.4174], ["Ge", 0.7839, 0.4143, 0.3069], ["Ge", 0.1742, 0.8999, 0.5782], ["O", 0.7631, 0.9938, 0.5612], ["Ge", 0.8016, 0.8519, 0.6836], ["O", 0.1635, 0.2184, 0.6006], ["O", 0.3659, 0.8724, 0.2878], ["Ge", 0.3633, 0.3299, 0.7039], ["O", 0.0378, 0.1187, 0.4267], ["Ge", 0.2106, 0.7165, 0.2807], ["O", 0.2046, 0.1593, 0.9013], ["H", 0.982, 0.8031, 0.2753], ["H", 0.2073, 0.0269, 0.2155], ["H", 0.0745, 0.6256, 0.2115], ["H", 0.9747, 0.1498, 0.2056], ["H", 0.8061, 0.5522, 0.9185], ["H", 0.7839, 0.6806, 0.9041], ["H", 0.7634, 0.8706, 0.8972], ["H", 0.6146, 0.7402, 0.8931]]}, "definitions": "The barrier for holes is the channel's valence edge less the insulator's, and that for electrons is the insulator's conduction edge less the channel's. By our own rule, the glass's valence edge passes over one filled level for every 20 anions, which in oxides usually puts it 0.2 to 0.7 eV under the highest, and with nitrogen can put it further. Its conduction edge passes over up to as many empty levels that are spread over fewer than ten atoms.", "run_times": ["r²SCAN and HSE06 on the channel in our DFT code, 2 runs (3 to 12 atoms): 8 to 30 s each on 16 vCPUs (AMD EPYC, Intel Xeon).", "melt, quench and vibrations of the glass with PET-MAD, 6 runs (114 atoms): 2,086 to 2,244 s each on 4 vCPUs (AMD EPYC).", "r²SCAN relaxation of the glass in our DFT code, 6 runs (114 atoms): 181 to 609 s each on 16 vCPUs (AMD EPYC, Intel Xeon).", "levels of the glass in our DFT code, once with HSE06 and twice with dielectric-dependent PBE0, 6 runs (114 atoms): 412 to 1,887 s each on 16 vCPUs (AMD EPYC, Intel Xeon).", "melt and quench of the film with PET-MAD, 16 runs (135 atoms): 2,010 to 2,545 s each on 4 vCPUs (AMD EPYC).", "relaxation of the sheet on the film with PET-MAD and D3, 16 runs (171 atoms): 427 to 682 s each on 4 vCPUs (AMD EPYC).", "r²SCAN+rVV10 relaxation of the stack in our DFT code, 16 runs (171 atoms): 68 to 166 s each on 16 vCPUs (AMD EPYC, Intel Xeon)."]}